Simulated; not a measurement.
{"step": "Al(N(CH3)2)F2* → Al(N(CH3)2)F* + F*", "face": "Al₃Ti(110)", "about": "Part of a network of reactions for the thermal atomic layer deposition of Al3Ti on itself. The slab was cut from the crystal at rev-vdW-DF2's lattice (a = 3.833, c = 8.610 Å), and is 8.1 Å thick, with its lowest 57% of atoms held and Al outermost. In rev-vdW-DF2 it had the lowest surface energy of 23 endings of 9 low-index faces that aren't polar, each in its smallest cell, at chemical potentials midway between those of the film's equilibria with its two neighbouring solids. In rev-vdW-DF2's tests of this slab with Cl, CO and an adatom, a finer k-mesh than the energies' moved an energy of adsorption by up to 0.03 eV (1.9%), a wider cell (where the site was the same) by 0.007 eV (0.5%), and more held layers by 0.07 eV (4.5%), where the percentages are of those energies' mean size.", "method": "Plane-wave PAW DFT in our DFT code. rev-vdW-DF2 made the structures and vibrations, from starts that learned potentials proposed, and r²SCAN+rVV10, optB88-vdW and RPBE are single points on those structures. optB88-vdW is close kin to rev-vdW-DF2, so their agreement shows little, and RPBE has no dispersion, so it binds large fragments too weakly. A star marks what is adsorbed. Each fragment is alone in its cell on a clean face, where a film that grows is crowded and rough. Energies are electronic, with no zero-point energy unless they say so. The slab is Al66Ti18, with its lowest 48 atoms held, in a cell of 1.40 nm² by 25 Å, with a dipole correction. Its k-mesh is 2×2 shifted for structures and 3×3 shifted for energies, which are extrapolated from a Gaussian smearing of 0.2 eV. Each energy had a search for lower electronic states. rev-vdW-DF2's also tested for a magnet, and the other methods have spin only where it found one. Wavenumbers are with the slab held still, so by the reduced mass the stretch of a bond to one of its atoms is too low, by up to about half where that atom is much the lighter. Reactants and products are each at their lowest found, and apart, from runs that aren't among those timed here. Free molecules and solids were relaxed in rev-vdW-DF2 too, in cells and meshes of their own, and each method has one cutoff for them and the slab. Atoms count as bonded within 1.22 times the sum of their covalent radii plus 0.1 Å, and hollows of different stacking aren't told apart.", "search": "The learned potential PET-MAD began 18 scans and 40 guesses with the bonds half made, and refined the lowest, which it also tried at 24 other places. Another learned potential climbed from 32 copies of the lowest tops. DFT tried 3 of the lowest paths, and a lower one may exist. Moves between sites and conformers are taken to be faster than the step. One calculator jumped between all these structures, which is the likely cause of any warning on its trajectory's energy.", "known_errors": ["Against 15 barriers of small molecules on Ru, Rh, Ir and NiAl, derived from measurements (three are those of functionals that match molecular beams, one of them RPBE), the mean absolute error was 0.41 eV (46% of the mean size) in rev-vdW-DF2, 0.50 (55%) in r²SCAN+rVV10, 0.35 (39%) in optB88-vdW and 0.16 (18%) in RPBE. On average rev-vdW-DF2 put the 7 from the gas 0.56 eV (77%) too low, the 5 splittings on the surface 0.29 eV (31%) too low and the 3 recombinations 0.28 eV (22%) too high. In rev-vdW-DF2, 29 differences between them of over 0.2 eV (0.87 on average) were 58% off, and 86% had the right sign. So rev-vdW-DF2 missed our pass mark (0.2 eV and 25%, with differences under 50% off and 85% right in sign). RPBE met it. Trends between faces are barely tested. No measured case had a halogen, a precursor or a large ligand, or was on Mo or a silicide.", "In all 26 whole reactions that were checked against tabulated enthalpies (of metal halides, carbonyls and RuO₄), all four methods put the way from the gaseous precursor to the film too far uphill, by a mean 1.6 to 1.9 eV a molecule (47% to 57% of the mean size). Their spread doesn't show this error, and how it's shared among the steps is unknown.", "A random 162 steps were searched again on PET-MAD alone, about three times as hard and from another seed. In rev-vdW-DF2 its top was over 0.1 eV lower (about 14% of a typical barrier) in 24, and that much higher in 11. Only 10 of the lower ones were converged saddles that lead to the products, and those were at most 0.5 eV lower.", "As a test of the program alone, VASP made r²SCAN+rVV10 single points on the same structures for 1099 steps of smaller fragments without spin. Its barriers differed from our DFT code's by a mean 0.004 eV (0.6% of their mean size), and by at most 0.03."], "outcome": "The top is a saddle that was converged on DFT's forces, with a negative curvature along its mode. DFT relaxations from its two sides gave the structures before and after it. Those could stop at 0.05 eV/Å, so either may be a shelf and no true minimum.", "top_above_the_reactants_eV": {"rev-vdW-DF2": 0.63, "r²SCAN+rVV10": 0.73, "optB88-vdW": 0.64, "RPBE": 0.58, "range": "0.15 eV, 23% of their mean size (0.10 eV without RPBE)"}, "top_above_the_free_molecule_eV": {"rev-vdW-DF2": -1.87, "r²SCAN+rVV10": -2.02, "optB88-vdW": -1.88, "RPBE": -0.95, "range": "1.07 eV, 64% of their mean size (0.15 eV without RPBE)", "signs": "agree"}, "reaction_energy_eV": {"rev-vdW-DF2": 0.52, "r²SCAN+rVV10": 0.58, "optB88-vdW": 0.54, "RPBE": 0.46, "range": "0.12 eV, 23% of their mean size (0.06 eV without RPBE)", "signs": "agree"}, "rates": {"about": "By transition-state theory, at kT/h over the highest in free energy of the top and the two sides, with no tunnelling, diffusion or count of equivalent paths. Where two fragments meet, a constant is per site, and is to be multiplied by both coverages. The adsorbate's atoms vibrate harmonically on a rigid slab, with imaginary modes and those under 50 cm⁻¹ raised to that, which understates the entropy of what is loosely bound.", "°C": [200, 300, 400], "forward": {"rev-vdW-DF2_zero_point_change_to_the_top_eV": -0.03, "rev-vdW-DF2_prefactor_over_the_top_at_300_°C_per_s": "1.3e+13", "log10_rate_constant_per_s": {"rev-vdW-DF2": [6.7, 7.8, 8.6], "r²SCAN+rVV10": [5.6, 6.9, 7.9], "optB88-vdW": [6.5, 7.7, 8.5], "RPBE": [7.2, 8.3, 9.0], "range": [1.6, 1.4, 1.1], "range_without_RPBE": [1.1, 0.9, 0.7]}}, "backward": {"rev-vdW-DF2_zero_point_change_to_the_top_eV": 0.0, "rev-vdW-DF2_prefactor_over_the_top_at_300_°C_per_s": "4.3e+12", "log10_rate_constant_per_s": {"rev-vdW-DF2": [11.5, 11.7, 11.8], "r²SCAN+rVV10": [11.0, 11.3, 11.5], "optB88-vdW": [11.6, 11.8, 11.9], "RPBE": [11.5, 11.7, 11.8], "range": [0.6, 0.5, 0.4], "range_without_RPBE": [0.6, 0.5, 0.4]}}, "from_the_gas": {"about": "Of an ideal gas that is trapped at every collision, and then either leaves or takes this step, on 15 sites a nm².", "collisions_per_site_and_s_at_10_Pa": [7700.0, 7000.0, 6500.0], "log10_chance_per_collision": {"rev-vdW-DF2": [0.0, 0.0, 0.0], "r²SCAN+rVV10": [0.0, 0.0, 0.0], "optB88-vdW": [0.0, 0.0, 0.0], "RPBE": [0.0, 0.0, 0.0], "range": [0.0, 0.0, 0.0], "range_without_RPBE": [0.0, 0.0, 0.0]}}}, "in_rev-vdW-DF2": {"apart": {"Al(N(CH3)2)F2*": "Al to 4 Al and 1 Ti; N to 1 Al; F to 1 Al", "Al(N(CH3)2)F*": "Al to 4 Al and 1 Ti; N to 1 Al", "F*": "F to 2 Al"}, "along_the_path": {"before": {"eV_against_the_top_on_the_structures_mesh": -0.63, "parting_Al1–F12_Å": 1.86, "bonded": "Al to 4 Al and 1 Ti; N to 1 Al; F to 1 Al"}, "top": {"eV_against_the_top_on_the_structures_mesh": 0.0, "parting_Al1–F12_Å": 3.18, "bonded": "Al to 4 Al and 1 Ti; N to 1 Al; F to 1 Al"}, "after": {"eV_against_the_top_on_the_structures_mesh": -0.11, "parting_Al1–F12_Å": 3.58, "bonded": "Al to 4 Al and 1 Ti; N to 1 Al; F to 2 Al"}}, "at_the_top": {"bonds_to_the_slab_Å": {"Al1–Ti(s)": [2.66], "Al1–Al(s)": [2.78, 2.83, 3.0, 3.07], "N6–Al(s)": [2.01], "F12–Al(s)": [1.77]}, "own_bonds_Å": {"Al1–N6": 1.97, "C2–N6": 1.48, "N6–C7": 1.48, "Al1–F11": 1.69}, "bader_charge_e": -1.47, "bader_charges_e": {"Al1": 1.23, "C2": 0.29, "N6": -1.51, "C7": 0.29, "F11": -0.89, "F12": -0.94}, "work_function_eV": {"clean": 4.3, "with_it": 4.33}, "d_band_centre_of_the_bonded_atoms_when_clean_eV": 1.23, "largest_move_of_a_slab_atom_Å": 0.19, "wavenumbers_cm-1": "118i 65 81 87 106 129 139 179 194 202 234 264 269 343 454 465 499 749 880 1020 1074 1088 1138 1207 1386 1413 1418 1435 1439 1454 2893 2897 2956 2959 2978 3017", "structure_Å": "Al1 0.00 0.00 1.39; C2 -0.54 2.39 2.92; H3 -1.19 3.27 3.09; H4 0.39 2.74 2.44; H5 -0.28 1.95 3.90; N6 -1.21 1.39 2.06; C7 -2.43 0.91 2.75; H8 -3.13 1.75 2.94; H9 -2.94 0.15 2.15; H10 -2.16 0.46 3.72; F11 0.79 -0.61 2.74; F12 -2.30 -2.19 1.59; Ti(s) 0.00 -0.19 -1.27; Al(s) -1.37 -2.33 0.09; Al(s) 1.38 1.98 -0.10; Al(s) 1.37 -2.35 -0.03; Al(s) -1.47 2.02 0.16"}}, "notes": ["No barrier was sought between the gas and its adsorbed state."], "run_times": ["a search for a fragment's poses with the learned potential PET-MAD (96 atoms): 630 s on 16 vCPUs (AMD EPYC).", "a search for a step's saddles with the learned potential PET-MAD (96 atoms): 625 s on 16 vCPUs (AMD EPYC).", "rev-vdW-DF2 search for a saddle and its ends in our DFT code, with the learned potential PET-MAD choosing the steps (96 atoms): 941 s on 16 vCPUs (Intel Xeon).", "rev-vdW-DF2 relaxation of a slab in our DFT code (84 atoms): 22 s on 16 vCPUs (AMD EPYC).", "rev-vdW-DF2 single point on a slab in our DFT code, with a search for lower electronic states, 3 runs (84 to 96 atoms): 16 to 507 s each on 16 vCPUs (AMD EPYC, Intel Xeon).", "r²SCAN+rVV10 single point on a slab in our DFT code, with a search for lower electronic states, 2 runs (84 to 96 atoms): 87 to 404 s each on 16 vCPUs (AMD EPYC, Intel Xeon).", "optB88-vdW single point on a slab in our DFT code, with a search for lower electronic states, 2 runs (84 to 96 atoms): 23 to 40 s each on 16 vCPUs (AMD EPYC).", "RPBE single point on a slab in our DFT code, with a search for lower electronic states, 2 runs (84 to 96 atoms): 21 to 34 s each on 16 vCPUs (AMD EPYC).", "searches for saddles and their ends with a learned potential, and not DFT (96 atoms): 27 s on one shared H100.", "rev-vdW-DF2 force constants of an adsorbate by finite differences in our DFT code, 2 runs (96 atoms): 404 to 977 s each on 16 vCPUs (AMD EPYC, Intel Xeon)."]}